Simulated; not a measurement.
{"formula": "NaH2PO4·2H2O", "space_group": "P2_12_12_1", "property": "band gap under pressure", "method": {"name": "r²SCAN, from cells of slightly less and more volume with the shape and atoms relaxed, at 0 K", "program": "dft", "known_error": "In our tests of r²SCAN on nine mostly stiff crystals without moments, the gap's dE/d ln V was on average 1.0 eV from the measured one and its dE/dP 7 meV per GPa, though a soft crystal's error per GPa can be many times that."}, "notes": ["The remaining notes are on the crystal's structure and ground state.", "The gap in r²SCAN is typically 20 to 30% too narrow, by our tests."], "values": {"gap_slope_with_pressure_meV_per_GPa": 153, "gap_slope_with_log_volume_eV": -3.84, "least_direct_gap_slope_with_log_volume_eV": -3.84, "hydrostatic_bulk_modulus_GPa": 25.0}, "structure": {"cell": {"a": 6.548, "b": 7.183, "c": 11.259}, "sites": [["Na", "4a", 0.2175, 0.1091, 0.4216], ["H", "4a", 0.0143, 0.4347, 0.3766], ["H", "4a", 0.0159, 0.0959, 0.6518], ["H", "4a", 0.0936, 0.4713, 0.5039], ["H", "4a", 0.1244, 0.6495, 0.2556], ["H", "4a", 0.1427, 0.4709, 0.1802], ["H", "4a", 0.2252, 0.2654, 0.9669], ["P", "4a", 0.0419, 0.7839, 0.6517], ["O", "4a", 0.0236, 0.3785, 0.4554], ["O", "4a", 0.0452, 0.5453, 0.2264], ["O", "4a", 0.0528, 0.7741, 0.7847], ["O", "4a", 0.0687, 0.9872, 0.6022], ["O", "4a", 0.1823, 0.2204, 0.8846], ["O", "4a", 0.1977, 0.6653, 0.5861]], "relaxed_in": "r²SCAN", "starting_structure": "a measured one from the Crystallography Open Database"}, "ground_state": {"method": "r²SCAN", "program": "dft", "energy_above_hull_meV_per_atom": 0, "band_gap_eV": 6.02, "magnetic_order": "none"}, "notes_on_the_results": {"notes": ["With 2% less and more volume (steps of 0.02 in ln V), and the shape and atoms relaxed, the pressure changes by +0.52 and −0.48 GPa, which is a bulk modulus of 25.0 GPa. Each 1% of volume changes a by 0.66%, b by 0.30% and c by 0.03%.", "The r²SCAN gap changes by +77 meV when squeezed and by −77 meV when stretched, so dE/d ln V is −3.84 eV and dE/dP is 153.3 meV per GPa.", "The gap stays direct, so the least direct gap has nearly the same slope."]}, "run_times": {"this_property": ["r²SCAN relaxation in a fixed cell, 6 runs (56 atoms, 72 k-points): from 30 s (2 steps) to 91 s (7 steps) on 16 vCPUs (AMD EPYC), summing to 5.9 min.", "r²SCAN single point with band energies, 3 runs (56 atoms, 18 k-points, bands at 33 k-points): 20 to 21 s each on 16 vCPUs (AMD EPYC), summing to 61 s.", "Together these used 1.8 vCPU-hours."]}}